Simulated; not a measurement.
{"formula": "CrMn5Co2", "space_group": "I4/mmm", "property": "magnetic moments under pressure", "method": {"name": "r²SCAN, from cells of slightly less and more volume with the shape and atoms relaxed, at 0 K", "program": "dft", "known_error": "In our tests of r²SCAN on three strongly magnetic metals, the net moment's fall with pressure was within 12% of the measured one in two of them, but three times too small in YFe₂, and in 29 crystals whose d ln m/d ln V was 1 or more, another meta-GGA found no magnetic order in half, and typically differed by a factor of two in the rest."}, "notes": ["r²SCAN can give V, Cr or Mn moments that are too large, or that the real metal lacks, and may then make it far too soft. In one test, on ten metals in which a third or more of the atoms were of those elements and had at least 1 μB, three bulk moduli were 24 to 43% below the measured ones, and the rest within 18%.", "The remaining notes are on the crystal's structure and ground state.", "r²SCAN puts the magnetic metals Cr, Fe and Co too low in energy beside many of their compounds, so one that has been made can seem unstable, most of all where that element is among its competing phases.", "r²SCAN can give a metal moments that are too large, or that the real one lacks, and can choose the wrong order.", "r²SCAN's large moments on Mn made several metals' volumes over 5% too large in our tests."], "structure": {"cell": {"a": 5.705, "c": 6.292}, "sites": [["Cr", "2a", 0, 0, 0], ["Mn", "2b", 0, 0, 0.5], ["Mn", "8f", 0.25, 0.25, 0.25], ["Co", "4c", 0, 0.5, 0]], "relaxed_in": "r²SCAN", "starting_structure": "a calculated one from the Alexandria database"}, "values": {"log_moment_slope_with_log_volume": 0.78, "hydrostatic_bulk_modulus_GPa": 109}, "ground_state": {"method": "r²SCAN", "program": "dft", "energy_above_hull_meV_per_atom": 39, "magnetic_order": "ferrimagnetic"}, "notes_on_the_results": {"notes": ["With 2% less and more volume (steps of 0.02 in ln V), and the shape and atoms relaxed, in the same magnetic order, the pressure changes by +2.22 and −2.13 GPa, which is a bulk modulus of 109 GPa. Each 1% of volume changes a by 0.37% and c by 0.26%.", "The integral of the spin density's size, which is 3.06 μB per atom, changes by −1.61% when squeezed and by +1.50% when stretched, so d ln m/d ln V is 0.78. The net moment changes by −0.092 and +0.070 μB per formula unit."]}, "run_times": {"this_property": ["r²SCAN relaxation in a fixed cell, 7 runs (8 atoms, 864 k-points, spin-polarised, 1 step): 13 to 20 s each on 16 vCPUs (Intel Xeon), summing to 1.8 min."]}}